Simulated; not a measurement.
{"material": "Pd₃B on AlGaAs₂(110)", "family": "metallic compounds on III–V and II–VI semiconductors", "design": {"semiconductor": "AlGaAs2", "face": "(110)", "contact": "Pd3B"}, "name": "Pd₃B on AlGaAs₂(110)", "semiconductor": "AlGaAs2", "semiconductor_face": "(110)", "contact": "Pd3B", "contact_structure": "relaxed from COD 1511295", "contact_space_group": "Pnma", "spin": "none, so any magnetic order is left out", "terminating_element": null, "segregated_element": null, "method": "Periodic cells of alternating semiconductor and contact, each with two interfaces and its own orientation of the contact, which takes the strain. The learned potential PET-MAD chose each cell's endings and arrangement. Our DFT code then relaxed all but the semiconductor's middle in r²SCAN (PAW, 480 eV). A barrier joins r²SCAN's Fermi level to the bulk's HSE06 band edges through the electrostatic potential in that middle, with spin–orbit coupling in the valence edge. It and the interface energy are means of the cell's two interfaces. The interface energy is against the bulk semiconductor and the strained contact, whose strain energy is the learned potential's, at the chemical potentials given, which are in the middle of any range that is left free, and against the pure element for any added atoms. That with no reservoir has each cell at the potentials that favour it least, of those that the two crystals allow with the difference between the two mixed elements held as given. A relaxation has settled once its forces are under 0.12 eV/Å and the next step promises under 0.03 eV, or once they are under 0.35 eV/Å and two steps have gained under 0.03 eV.", "check_against_measurements": {"summary": "This method failed its comparison with measurements on such contacts. Against 47 published barriers of cleanly laid contacts on III–V crystals, nearly all pure metals and two on an antimony-covered face, it was 0.30 eV off (root mean square), and 0.19 eV too low on average. The difference between two contacts on one crystal was 0.22 eV off, which is worse than the 0.17 eV of predicting none, though the difference between two semiconductors under one metal did beat that. These compounds, the ordered alloys and interface energies are unchecked. So these values are this method's, and aren't known to be a real contact's.", "properties": {}}, "notes": ["arsenic's chemical potential is against its layers as r²SCAN relaxed them, which lie much further apart than in grey arsenic", "every interface is clean and at 0 K; the search lets the outer 3 to 4 Å of each crystal mix, which for a reactive metal can take up most or all of the contact, as that may be only 11 Å thick", "the search is short and can miss the lowest arrangement, and the barriers have no image lowering or band bending", "the k-mesh is shifted to leave out the zone's centre, so states at a band's very edge aren't sampled; a negative barrier means that the Fermi level lies in the band, and its size is rough", "VASP supplied the band edges' small steps from the k-mesh to the true extrema, and the spin–orbit shift", "the two mixed elements' chemical potentials differ as the energies of formation of AlAs and GaAs do, or as nearly as the contact allows", "AlGaAs₂ is an ordered crystal, which stands for the alloy with equal parts", "a parent compound's calculated gap is 0.2 to 0.4 eV too narrow, so this crystal's is probably narrower than the real alloy's"], "caution": "Some of these results are doubtful; see the notes after them.", "electron_barrier_eV": 0.82, "hole_barrier_eV": 0.92, "hse06_band_gap_eV": 1.74, "interface_energy_J_per_m2": 0.39, "interface_energy_with_no_reservoir_J_per_m2": 0.73, "values_are": "means over the cells", "cells_without_a_result": 0, "barrier_standard_error_eV": 0.14, "barrier_standard_error_is": "from the 0.14 eV by which such a contact's cells usually scatter", "chemical_potentials_against_the_elements_eV": {"Al": -0.79, "Ga": -0.45, "As": -0.45, "Pd": -0.18, "B": -0.55}, "cells": [{"contact_face": "(001)", "contact_strains_percent": [5.2, 3.3], "area_angstrom2": 45.5, "formula": "Al14As26B10Ga13Pd38", "electron_barrier_eV": 0.82, "hole_barrier_eV": 0.92, "interface_energy_J_per_m2": 0.39, "rough_electron_barriers_at_the_semiconductors_upper_and_lower_faces_from_the_field_in_its_middle_eV": [0.87, 0.76], "k_mesh": [6, 4, 1], "largest_force_eV_per_angstrom": 0.068, "relaxation_settled": true, "thickest_mixed_layer_angstrom": 2.3, "contact_atoms": 48, "contact_atoms_over_3.6_angstrom_from_the_semiconductors": 26, "structure_from_the_learned_potential": {"lattice_angstrom": [[0.0, 5.667, 0.0], [-8.029, 0.0, 0.0], [1.462, 2.393, 40.073]], "species": ["Pd", "Pd", "Pd", "B", "B", "Pd", "Pd", "Pd", "Pd", "Pd", "Pd", "Al", "Al", "As", "Pd", "As", "Pd", "As", "As", "Ga", "Ga", "Al", "Al", "As", "As", "Ga", "As", "Ga", "As", "Al", "Al", "As", "As", "Ga", "As", "Ga", "As", "Al", "Al", "As", "As", "Ga", "As", "Ga", "As", "Al", "Al", "As", "As", "Ga", "As", "Ga", "As", "As", "As", "Al", "Al", "Ga", "Ga", "As", "As", "As", "As", "Al", "Pd", "Al", "Pd", "Pd", "Pd", "Pd", "Pd", "Ga", "B", "B", "Pd", "Pd", "Pd", "Pd", "Pd", "Pd", "B", "B", "Pd", "Pd", "Pd", "Pd", "Pd", "Pd", "B", "B", "Pd", "Pd", "Pd", "Pd", "Pd", "Pd", "B", "B", "Pd", "Pd", "Pd"], "cartesian_positions_angstrom": [[-0.218, 4.826, -16.289], [-3.018, 4.861, -16.237], [-5.557, 0.94, -16.157], [-1.583, 3.183, -15.855], [-5.636, 4.654, -15.072], [-1.608, 1.24, -14.596], [-4.273, 3.008, -14.483], [-7.056, 3.03, -14.432], [-7.054, 5.826, -13.974], [-1.65, 4.001, -13.918], [-4.203, 5.835, -13.781], [-5.706, 1.861, -12.69], [-2.704, 2.122, -12.586], [-7.863, 4.315, -12.259], [-0.222, 1.891, -12.018], [-4.225, 4.11, -12.034], [-2.121, 5.435, -11.705], [-6.009, 1.423, -10.172], [-2.008, 1.666, -10.076], [-0.006, 5.669, -10.035], [-4.021, 5.662, -9.955], [-6.019, 2.795, -8.088], [-1.991, 2.888, -7.958], [-8.004, 4.244, -8.047], [-4.024, 4.225, -8.0], [-4.015, 0.0, -6.022], [-6.022, 1.422, -6.022], [0.0, 0.0, -6.022], [-2.007, 1.422, -6.022], [-6.022, 2.833, -4.015], [-2.007, 2.833, -4.015], [-4.015, 4.245, -4.015], [0.0, 4.245, -4.015], [-4.015, 0.0, -2.007], [-6.022, 1.422, -2.007], [0.0, 0.0, -2.007], [-2.007, 1.422, -2.007], [-6.022, 2.833, 0.0], [-2.007, 2.833, 0.0], [-4.015, 4.245, 0.0], [0.0, 4.245, 0.0], [-4.015, 0.0, 2.007], [-6.022, 1.422, 2.007], [0.0, 0.0, 2.007], [-2.007, 1.422, 2.007], [-6.022, 2.833, 4.015], [-2.007, 2.833, 4.015], [-4.015, 4.245, 4.015], [0.0, 4.245, 4.015], [-4.015, 0.0, 6.022], [-6.022, 1.422, 6.022], [0.0, 0.0, 6.022], [-2.007, 1.422, 6.022], [-3.999, 4.188, 7.974], [-0.03, 4.263, 8.043], [-6.054, 2.874, 7.998], [-1.992, 2.793, 8.078], [-3.93, 5.7, 9.846], [-0.038, 5.672, 10.055], [-5.984, 1.463, 10.028], [-2.009, 1.49, 10.189], [-7.927, 4.029, 11.959], [-3.851, 4.456, 12.014], [-6.073, 5.858, 12.207], [-5.773, 2.654, 12.273], [-2.868, 2.17, 12.513], [-1.788, 4.352, 13.554], [-4.203, 0.519, 13.805], [-7.112, 4.921, 14.18], [-1.46, 1.536, 14.486], [-4.327, 3.171, 14.59], [-6.803, 1.977, 14.591], [-0.875, 5.295, 15.241], [-4.174, 1.284, 15.83], [-0.258, 3.441, 16.169], [-2.771, 5.29, 16.16], [-5.489, 5.322, 16.269], [-2.816, 2.472, 16.843], [-5.662, 2.441, 16.868], [-0.016, 0.701, 16.795], [-4.181, 4.054, 17.345], [-0.111, 2.814, 18.199], [-4.12, 0.429, 18.514], [-6.773, 4.412, 18.552], [-1.556, 4.393, 18.571], [-1.524, 1.537, 19.103], [-6.763, 1.548, 19.2], [-4.173, 3.258, 19.251], [-0.144, 5.609, 19.632], [-4.158, 1.187, 20.467], [-0.13, 3.544, 20.837], [-5.557, 5.257, 20.894], [-2.747, 5.273, 20.905], [-2.726, 2.426, 21.47], [-5.536, 2.427, 21.515], [-0.163, 0.709, 21.548], [-4.138, 4.008, 21.904], [-0.158, 2.808, 22.784], [-4.173, 0.429, 23.168], [-6.721, 4.379, 23.234], [-1.559, 4.41, 23.224]]}, "structure_relaxed_in_r2scan": {"lattice_angstrom": [[0.0, 5.667, 0.0], [-8.029, 0.0, 0.0], [1.457, 2.369, 40.017]], "species": ["Pd", "Pd", "Pd", "B", "B", "Pd", "Pd", "Pd", "Pd", "Pd", "Pd", "Al", "Al", "As", "Pd", "As", "Pd", "As", "As", "Ga", "Ga", "Al", "Al", "As", "As", "Ga", "As", "Ga", "As", "Al", "Al", "As", "As", "Ga", "As", "Ga", "As", "Al", "Al", "As", "As", "Ga", "As", "Ga", "As", "Al", "Al", "As", "As", "Ga", "As", "Ga", "As", "As", "As", "Al", "Al", "Ga", "Ga", "As", "As", "As", "As", "Al", "Pd", "Al", "Pd", "Pd", "Pd", "Pd", "Pd", "Ga", "B", "B", "Pd", "Pd", "Pd", "Pd", "Pd", "Pd", "B", "B", "Pd", "Pd", "Pd", "Pd", "Pd", "Pd", "B", "B", "Pd", "Pd", "Pd", "Pd", "Pd", "Pd", "B", "B", "Pd", "Pd", "Pd"], "cartesian_positions_angstrom": [[-0.222, 4.841, -16.272], [-3.03, 4.879, -16.224], [-5.57, 0.928, -16.147], [-1.598, 3.211, -15.882], [-5.65, 4.663, -15.069], [-1.638, 1.263, -14.604], [-4.282, 2.993, -14.49], [-7.042, 3.042, -14.42], [-7.075, 5.852, -13.974], [-1.648, 4.02, -13.935], [-4.197, 5.827, -13.789], [-5.7, 1.854, -12.68], [-2.718, 2.155, -12.596], [-7.822, 4.284, -12.26], [-0.259, 1.866, -12.032], [-4.219, 4.117, -11.961], [-2.112, 5.449, -11.702], [-6.005, 1.399, -10.164], [-2.05, 1.705, -10.114], [-0.012, 5.636, -10.075], [-3.993, 5.666, -9.928], [-6.021, 2.793, -8.102], [-1.984, 2.879, -7.976], [-8.007, 4.255, -8.044], [-4.018, 4.219, -7.981], [-4.015, 0.0, -6.022], [-6.022, 1.422, -6.022], [0.0, 0.0, -6.022], [-2.007, 1.422, -6.022], [-6.022, 2.833, -4.015], [-2.007, 2.833, -4.015], [-4.015, 4.245, -4.015], [0.0, 4.245, -4.015], [-4.015, 0.0, -2.007], [-6.022, 1.422, -2.007], [0.0, 0.0, -2.007], [-2.007, 1.422, -2.007], [-6.022, 2.833, 0.0], [-2.007, 2.833, 0.0], [-4.015, 4.245, 0.0], [0.0, 4.245, 0.0], [-4.015, 0.0, 2.007], [-6.022, 1.422, 2.007], [0.0, 0.0, 2.007], [-2.007, 1.422, 2.007], [-6.022, 2.833, 4.015], [-2.007, 2.833, 4.015], [-4.015, 4.245, 4.015], [0.0, 4.245, 4.015], [-4.015, 0.0, 6.022], [-6.022, 1.422, 6.022], [0.0, 0.0, 6.022], [-2.007, 1.422, 6.022], [-4.0, 4.194, 7.964], [-0.021, 4.284, 8.047], [-6.054, 2.87, 8.016], [-1.986, 2.806, 8.086], [-3.913, 5.711, 9.832], [-0.03, 5.676, 10.093], [-5.962, 1.462, 10.037], [-2.002, 1.519, 10.201], [-7.957, 4.014, 11.948], [-3.859, 4.464, 11.97], [-6.067, 5.858, 12.228], [-5.73, 2.654, 12.317], [-2.893, 2.206, 12.526], [-1.824, 4.394, 13.581], [-4.168, 0.503, 13.829], [-7.142, 4.927, 14.171], [-1.427, 1.549, 14.509], [-4.256, 3.179, 14.631], [-6.822, 1.997, 14.576], [-0.89, 5.299, 15.251], [-4.173, 1.276, 15.833], [-0.257, 3.458, 16.199], [-2.785, 5.293, 16.188], [-5.505, 5.293, 16.271], [-2.809, 2.457, 16.866], [-5.65, 2.408, 16.86], [-0.045, 0.694, 16.814], [-4.152, 4.061, 17.363], [-0.123, 2.821, 18.24], [-4.143, 0.426, 18.515], [-6.764, 4.408, 18.531], [-1.557, 4.401, 18.56], [-1.516, 1.54, 19.124], [-6.762, 1.552, 19.19], [-4.174, 3.248, 19.252], [-0.131, 5.596, 19.626], [-4.166, 1.164, 20.493], [-0.124, 3.557, 20.799], [-5.576, 5.228, 20.87], [-2.757, 5.25, 20.865], [-2.734, 2.413, 21.45], [-5.554, 2.404, 21.496], [-0.166, 0.714, 21.543], [-4.152, 3.996, 21.864], [-0.168, 2.795, 22.755], [-4.169, 0.419, 23.113], [-6.723, 4.364, 23.208], [-1.565, 4.397, 23.168]]}}], "notes_on_the_results": {"notes": ["in its cell the two crystals have mixed, so the interface isn't abrupt: the barrier there is that of the mixed layer found, and not of the contact's own crystal and face, and the interface energy includes the heat of that reaction, as far as this thin cell and short search let it go", "the search could add or remove atoms at the chemical potentials given, as if from a reservoir, and the interface energy includes what that gained; had the two crystals been their only source, with pure elements left over or the alloy's proportions shifted, the same cells would give 0.73 J/m², or less if those elements reacted in turn"]}, "run_times": ["structure search with the learned potential PET-MAD (101 atoms): 403 s on 16 vCPUs (Intel Xeon).", "r²SCAN relaxation in our DFT code (101 atoms): 90 s on 16 vCPUs (Intel Xeon).", "r²SCAN single point in our DFT code (101 atoms): 455 s on 16 vCPUs (AMD EPYC)."]}